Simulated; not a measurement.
{"formula": "SbAs3Se6", "space_group": "P2_1/m", "property": "vacancy", "of": {"defect": "As vacancy", "site": ["As", "2e", 0.9143, 0.25, 0.1488], "charge": 0}, "method": {"name": "r²SCAN+rVV10 supercell, relaxed in a fixed cell", "program": "dft", "known_error": "In 25 pure metals the vacancy's energy was 0.3 eV from the measured one on average and up to 1.1 eV off, and five vacancies other than O's in compounds with a gap were 0.2 to 1.1 eV too low; no alloy or metallic compound was checked, and of magnetic compounds only two oxides, whose O vacancies were 0.3 and 0.9 eV too high."}, "notes": ["It is in a supercell of 60 atoms that repeats every 11.4 Å.", "In the compound the chemical potential of As is at most its element's, and wherever it is lower, the vacancy costs less by as much.", "This functional tends to spread holes that may really be localised, with a distortion and a deep level, and no starting structure was made to localise a single one.", "Only the neutral defect was calculated, though in a crystal with a gap a charged one may cost less.", "An element's sites are numbered in the order in which the structure lists them.", "The values leave out spin–orbit coupling.", "The remaining notes are on the crystal's structure and ground state.", "Without spin–orbit coupling, a narrow gap in r²SCAN+rVV10 of a compound of Sb, Te, Hg or Tl can be too wide as well as too narrow."], "values": {"formation_energy_with_its_atom_put_in_its_element_eV": 1.28, "the_same_with_no_atom_moved_eV": 2.52, "element_as": "grey As (space group R-3m)", "change_of_net_moment_muB": null}, "structure": {"cell": {"a": 11.642, "b": 3.809, "c": 12.126, "beta": 107.32}, "sites": [["Sb", "2e", 0.1679, 0.25, 0.4781], ["As", "2e", 0.3645, 0.25, 0.947], ["As", "2e", 0.5882, 0.25, 0.6299], ["As", "2e", 0.9143, 0.25, 0.1488], ["Se", "2e", 0.14, 0.25, 0.9928], ["Se", "2e", 0.2532, 0.25, 0.2959], ["Se", "2e", 0.5602, 0.25, 0.8944], ["Se", "2e", 0.6041, 0.25, 0.437], ["Se", "2e", 0.7385, 0.25, 0.2149], ["Se", "2e", 0.984, 0.25, 0.6312]], "relaxed_in": "r²SCAN+rVV10", "starting_structure": "a calculated one from the Alexandria database"}, "ground_state": {"method": "r²SCAN+rVV10", "program": "dft", "energy_above_hull_meV_per_atom": 27, "magnetic_order": "none"}, "notes_on_the_results": {"notes": ["Of the sites that DFT relaxed, the cheapest is As3.", "Relaxing moves the nearest atoms: 3 Se by between 0.76 Å inwards and 0.55 Å outwards. The only distance that shortens by 0.4 Å or more, to under 3.6 Å, is Se–Se, from 3.75 to 2.35 Å.", "It has no moment in this cell, where both spins share an odd number of electrons equally, though a lone vacancy would have at least one unpaired. The crystal's gap in r²SCAN+rVV10 is 0.63 eV, and the vacancy leaves 1.0 holes in the valence band or near it. Electrons or holes crowd the band of so small a cell, and an estimate of that, 0.08 eV, has been taken off the energy.", "One Se lies 8.9 Å away, about as far as the supercell reaches, yet its bond to one As, which is 7.2 Å from the defect, goes from 2.74 to 2.53 Å. So the distortion may be that of the defect and its copies together, and a lone one's may differ. A learned potential (PET-OMat) gave DFT its first guesses. It also pushed the atoms around this vacancy to look for other minima, and the lowest that it reached in that way led DFT to the form that counts. Such a search can miss a still lower one. 19 further starting structures for DFT had a new bond between two of the vacancy's anions, or one anion moved into the empty site. Those gave no clearly lower form. Also relaxed: As2 from a pushed guess, 0.04 eV higher (its largest move is Se's 0.70 Å and its shortest new contact is Se–Se at 2.38 Å); As3 from a starting structure with an anion in the empty site, 0.05 eV higher (its largest move is Se's 2.32 Å and its shortest new contact is Se–Se at 2.37 Å); As2 from a starting structure with an anion in the empty site, 0.08 eV higher (its largest move is Se's 2.25 Å, its shortest new contact is Se–Se at 2.62 Å and its highest filled level lies about 0.9 eV above the valence band); As2 from a starting structure with bonded anions, 0.16 eV higher; As3 from its first guess, 0.21 eV higher; As3 from a starting structure with an anion in the empty site, 0.22 eV higher; As2 from a starting structure with an anion in the empty site, 0.28 eV higher; As2 from its first guess, 0.32 eV higher; As2 from a starting structure with bonded anions, 0.32 eV higher; As2 from a starting structure with bonded anions, 0.39 eV higher; As1 from a starting structure with an anion in the empty site, 0.50 eV higher; As1 from a starting structure with bonded anions, 0.57 eV higher; and 8 more."]}, "run_times": {"this_property": ["The learned potential PET-OMat, relaxations of a supercell with a vacancy (59 atoms, 3 defect positions): 35 s on 16 vCPUs (Intel Xeon).", "r²SCAN+rVV10 relaxation in a fixed cell, 32 runs (6 k-points): from 51 s (59 atoms, 9 steps) to 2.5 min (59 atoms, 20 steps) on 16 vCPUs, summing to 45 min.", "r²SCAN+rVV10 single point, 62 runs: from 22 s (59 atoms, 6 k-points) to 2.9 min (59 atoms, 24 k-points, spin-polarised) on 16 vCPUs, summing to 56 min.", "r²SCAN+rVV10 single point, 2 runs (20 atoms): 16 s (18 k-points) and 39 s (72 k-points) on 4 vCPUs (Intel Xeon 6975P-C).", "Together these used 27 vCPU-hours.", "Its runs, timed or not, include those on the perfect crystal, but not any shared ones behind its element's energy."]}}